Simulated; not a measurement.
{"material": "Yb₃Si₅ on AlSb(001)", "family": "semiconductors under one contact", "design": {"semiconductor": "AlSb", "face": "(001)", "contact": "Yb3Si5"}, "name": "Yb₃Si₅ on AlSb(001)", "semiconductor": "AlSb", "semiconductor_face": "(001)", "contact": "Yb3Si5", "contact_structure": "AlB₂ type with ordered vacancies", "contact_space_group": "P-62m", "spin": "none, so any magnetic order is left out", "terminating_element": null, "segregated_element": null, "method": "Periodic cells of alternating semiconductor and contact, each with two interfaces and its own orientation of the contact, which takes the strain. The learned potential PET-MAD chose each cell's endings and arrangement. Our DFT code then relaxed all but the semiconductor's middle in r²SCAN (PAW, 480 eV). A barrier joins r²SCAN's Fermi level to the bulk's HSE06 band edges through the electrostatic potential in that middle, with spin–orbit coupling in the valence edge. It and the interface energy are means of the cell's two interfaces. The interface energy is against the bulk semiconductor and the strained contact, whose strain energy is r²SCAN's, at the chemical potentials given, which are in the middle of any range that is left free, and against the pure element for any added atoms. What any stress in that crystal adds to their difference is taken out. The comparison with measurements doesn't test that strain energy. The interface energy with no reservoir has each cell at the potentials that favour it least, of those that the two crystals allow. A relaxation has settled once its forces are under 0.12 eV/Å and the next step promises under 0.03 eV, or once they are under 0.35 eV/Å and two steps have gained under 0.03 eV.", "check_against_measurements": {"summary": "The calculated electron barriers were compared with 84 published values, for cleanly laid metals and a few silicides on 16 semiconductors, and their difference between two semiconductors under one contact was 0.42 eV off (root mean square), or 0.38 eV without two partly finished cases. Diamond, SiC, GaN and ZnO were then set aside, as their barriers had been 0.6 to 1.2 eV off in separate checks of changing the contact, and on the other eleven it was 0.30 eV off, against 0.58 eV for predicting none, with barriers that were 0.16 eV too low on average, and nearly 0.4 eV on ZnS, ZnTe and CdTe. The difference between two contacts on one III–V crystal was worse than predicting none, and so was that between two nitrides or other such compounds on Si or Ge. On Ge, counting a later comparison, six of the seven contacts that were calculated under 0.35 eV measure 0.49 to 0.60. The ordered alloys, InAs, GaSb, AlSb, AlP, BP, BAs, BeTe, CdSe, the polar faces of CdS, compound contacts on any of these but Si and Ge, hole barriers, interface energies and the effect of changing the face are unchecked.", "properties": {"electron barrier": {"bar": "missed, with an error in a change of 0.42 eV, against a bar of 0.40 and 1.50 for predicting no change, once two partly finished cases are counted", "least_change_taken_as_resolved": "0.45 eV"}}, "failed": {"a barrier's change between two contacts on one III–V crystal": "an error in a change of 0.22 eV, against a bar of 0.40 and 0.17 for predicting no change", "a barrier's change between two nitrides or other such compounds on Si or Ge": "an error in a change of 0.36 eV, against a bar of 0.40 and 0.26 for predicting no change"}}, "notes": ["with one cell, the barrier is that of the arrangement found, and another search could give a different one", "every interface is clean and at 0 K; the search lets the outer 3 to 4 Å of each crystal mix, which for a reactive metal can take up most or all of the contact, as that may be only 11 Å thick", "the search is short and can miss the lowest arrangement, and the barriers have no image lowering or band bending", "the k-mesh is shifted to leave out the zone's centre, so states at a band's very edge aren't sampled; a negative barrier means that the Fermi level lies in the band, and its size is rough", "VASP supplied the band edges' small steps from the k-mesh to the true extrema, and the spin–orbit shift"], "caution": "Some of these results are doubtful; see the notes after them.", "electron_barrier_eV": 0.66, "hole_barrier_eV": 0.91, "hse06_band_gap_eV": 1.57, "interface_energy_J_per_m2": 0.74, "interface_energy_with_no_reservoir_J_per_m2": 0.82, "values_are": "means over the cells", "cells_without_a_result": 0, "barrier_standard_error_eV": 0.16, "barrier_standard_error_is": "from the difference between a cell's two interfaces", "chemical_potentials_against_the_elements_eV": {"Al": -0.27, "Sb": -0.27, "Yb": -0.79, "Si": -0.47}, "cells": [{"contact_face": "(10-10)", "contact_strains_percent": [6.1, -1.6], "area_angstrom2": 114.6, "formula": "Al53Sb54Si55Yb34", "electron_barrier_eV": 0.66, "hole_barrier_eV": 0.91, "interface_energy_J_per_m2": 0.74, "rough_electron_barriers_at_the_semiconductors_upper_and_lower_faces_from_the_field_in_its_middle_eV": [0.82, 0.51], "k_mesh": [4, 2, 1], "largest_force_eV_per_angstrom": 0.393, "relaxation_settled": false, "thickest_mixed_layer_angstrom": 0.0, "contact_atoms": 89, "contact_atoms_over_3.6_angstrom_from_the_semiconductors": 66, "structure_from_the_learned_potential": {"lattice_angstrom": [[8.74, 0.0, 0.0], [0.0, 13.11, 0.0], [2.355, -6.245, 44.178]], "species": ["Si", "Si", "Si", "Si", "Yb", "Yb", "Si", "Yb", "Si", "Yb", "Si", "Si", "Si", "Si", "Si", "Si", "Si", "Si", "Si", "Si", "Yb", "Yb", "Yb", "Yb", "Yb", "Yb", "Sb", "Sb", "Sb", "Sb", "Sb", "Sb", "Al", "Al", "Al", "Al", "Al", "Al", "Sb", "Sb", "Sb", "Sb", "Sb", "Sb", "Al", "Al", "Al", "Al", "Al", "Al", "Sb", "Sb", "Sb", "Sb", "Sb", "Sb", "Al", "Al", "Al", "Al", "Al", "Al", "Sb", "Sb", "Sb", "Sb", "Sb", "Sb", "Al", "Al", "Al", "Al", "Al", "Al", "Sb", "Sb", "Sb", "Sb", "Sb", "Sb", "Al", "Al", "Al", "Al", "Al", "Al", "Sb", "Sb", "Sb", "Sb", "Sb", "Sb", "Al", "Al", "Al", "Al", "Al", "Al", "Sb", "Sb", "Sb", "Sb", "Sb", "Sb", "Al", "Al", "Al", "Al", "Al", "Al", "Sb", "Sb", "Sb", "Sb", "Sb", "Sb", "Al", "Al", "Al", "Al", "Al", "Al", "Sb", "Sb", "Sb", "Sb", "Sb", "Sb", "Al", "Al", "Al", "Al", "Al", "Si", "Yb", "Si", "Yb", "Yb", "Si", "Yb", "Si", "Si", "Si", "Si", "Si", "Yb", "Yb", "Si", "Yb", "Yb", "Si", "Si", "Si", "Si", "Si", "Si", "Yb", "Yb", "Yb", "Yb", "Si", "Si", "Si", "Si", "Si", "Si", "Si", "Si", "Si", "Si", "Si", "Si", "Yb", "Yb", "Yb", "Yb", "Yb", "Yb", "Yb", "Yb", "Si", "Si", "Si", "Si", "Si", "Si", "Si", "Si", "Yb", "Yb", "Yb", "Yb", "Si", "Si", "Si", "Si"], "cartesian_positions_angstrom": [[4.331, 11.664, -19.481], [8.706, 11.663, -19.465], [8.696, 5.138, -19.535], [4.328, 5.133, -19.51], [2.223, 6.334, -17.781], [6.471, 6.324, -17.784], [4.347, 1.738, -17.389], [6.659, 12.857, -17.581], [8.706, 2.069, -17.423], [2.038, 12.852, -17.58], [8.71, 8.349, -17.399], [4.355, 8.529, -17.309], [4.354, 4.117, -17.276], [4.355, 10.866, -17.268], [8.734, 4.381, -17.287], [8.723, 10.688, -17.195], [8.716, 6.494, -15.798], [4.351, 12.849, -15.844], [4.347, 6.752, -15.712], [8.724, 0.73, -15.538], [2.102, 9.086, -15.126], [6.595, 9.061, -15.106], [6.454, 4.388, -14.809], [2.261, 4.41, -14.791], [6.476, 13.06, -13.749], [2.232, 13.06, -13.749], [0.027, 6.783, -13.202], [8.73, 2.454, -13.345], [4.358, 2.335, -13.296], [4.397, 6.63, -13.131], [4.358, 10.668, -13.199], [8.727, 10.811, -13.195], [6.608, 6.617, -11.607], [2.183, 6.616, -11.607], [6.5, 2.331, -11.614], [2.221, 2.329, -11.611], [2.163, 10.718, -11.56], [6.552, 10.718, -11.558], [6.551, 13.105, -10.188], [2.185, 13.102, -10.187], [6.575, 4.442, -10.038], [2.166, 4.442, -10.037], [2.179, 8.674, -9.925], [6.561, 8.673, -9.923], [8.738, 0.01, -8.6], [4.369, 0.016, -8.592], [4.369, 4.372, -8.495], [8.739, 4.371, -8.462], [4.369, 8.729, -8.409], [-0.001, 8.735, -8.399], [4.371, 2.169, -6.991], [4.37, 6.528, -6.931], [4.371, 10.971, -6.978], [0.001, 2.156, -6.986], [0.0, 6.537, -6.921], [0.001, 10.975, -6.973], [6.555, 10.925, -5.408], [6.555, 2.185, -5.408], [6.555, 6.555, -5.408], [2.185, 10.925, -5.408], [2.185, 2.185, -5.408], [2.185, 6.555, -5.408], [6.555, 0.0, -3.863], [6.555, 4.37, -3.863], [6.555, 8.74, -3.863], [2.185, 0.0, -3.863], [2.185, 4.37, -3.863], [2.185, 8.74, -3.863], [0.0, 8.74, -2.318], [0.0, 13.11, -2.318], [0.0, 4.37, -2.318], [4.37, 8.74, -2.318], [4.37, 13.11, -2.318], [4.37, 4.37, -2.318], [0.0, 10.925, -0.772], [0.0, 2.185, -0.772], [0.0, 6.555, -0.772], [4.37, 10.925, -0.772], [4.37, 2.185, -0.772], [4.37, 6.555, -0.772], [2.185, 6.555, 0.772], [2.185, 10.925, 0.772], [2.185, 2.185, 0.772], [6.555, 6.555, 0.772], [6.555, 10.925, 0.772], [6.555, 2.185, 0.772], [2.185, 8.74, 2.318], [2.185, 0.0, 2.318], [2.185, 4.37, 2.318], [6.555, 8.74, 2.318], [6.555, 0.0, 2.318], [6.555, 4.37, 2.318], [4.37, 4.37, 3.863], [4.37, 8.74, 3.863], [4.37, 13.11, 3.863], [0.0, 4.37, 3.863], [0.0, 8.74, 3.863], [0.0, 13.11, 3.863], [4.37, 6.555, 5.408], [4.37, 10.925, 5.408], [4.37, 2.185, 5.408], [0.0, 6.555, 5.408], [0.0, 10.925, 5.408], [0.0, 2.185, 5.408], [6.564, 2.13, 6.928], [6.56, 6.547, 6.956], [6.56, 10.972, 6.926], [2.182, 2.156, 6.959], [2.173, 6.529, 6.953], [2.175, 10.977, 6.955], [2.015, 8.763, 8.424], [6.554, 8.798, 8.427], [6.647, 4.294, 8.453], [2.236, 4.325, 8.522], [6.644, -0.001, 8.556], [2.174, 0.021, 8.606], [4.268, 8.807, 9.761], [4.483, 4.3, 9.982], [4.443, 0.117, 10.048], [0.05, 4.331, 10.062], [8.648, 8.785, 10.101], [0.015, 13.039, 10.258], [4.592, 6.652, 11.258], [8.5, 6.521, 11.491], [4.091, 10.913, 11.444], [4.53, 2.223, 11.762], [8.381, 10.858, 11.822], [0.031, 2.223, 11.813], [2.254, 6.472, 12.451], [4.883, 9.029, 13.1], [2.0, 10.657, 13.204], [2.322, 2.278, 13.38], [6.629, 2.842, 13.628], [2.6, 8.416, 14.055], [4.713, 12.9, 13.917], [2.315, 4.579, 14.142], [8.735, 13.052, 14.033], [4.951, 6.168, 14.297], [6.908, 8.808, 14.403], [0.062, 6.532, 14.555], [2.398, 1.061, 15.591], [2.36, 11.814, 15.502], [6.724, 1.212, 15.876], [2.298, 7.698, 16.279], [6.615, 7.624, 16.4], [0.263, 3.236, 16.175], [4.548, 3.214, 16.233], [6.72, 11.954, 16.023], [4.558, 9.812, 16.308], [0.173, 9.841, 16.288], [2.558, 5.42, 16.288], [6.838, 5.311, 16.398], [2.42, 2.035, 18.088], [6.811, 2.108, 18.139], [2.368, 8.771, 18.34], [6.692, 8.756, 18.415], [4.523, 6.542, 18.442], [4.584, 0.006, 18.127], [0.154, 6.559, 18.441], [0.206, 0.01, 18.096], [6.633, 4.359, 18.465], [6.783, 11.037, 18.238], [2.262, 4.335, 18.327], [2.39, 11.078, 18.08], [6.776, 7.705, 20.495], [6.704, 1.164, 20.291], [2.39, 7.717, 20.465], [2.328, 1.149, 20.321], [6.683, 5.425, 20.527], [6.694, 11.996, 20.358], [2.33, 5.418, 20.451], [2.336, 11.964, 20.34], [4.53, 9.869, 20.424], [4.492, 3.261, 20.416], [0.18, 9.871, 20.415], [0.157, 3.267, 20.415], [4.502, 6.569, 22.562], [4.535, 0.02, 22.481], [0.171, 6.572, 22.557], [0.15, 0.023, 22.48], [6.625, 8.738, 22.57], [6.673, 2.129, 22.459], [2.276, 8.742, 22.572], [2.307, 2.138, 22.466], [6.777, 11.013, 22.523], [6.762, 4.401, 22.604], [2.396, 11.021, 22.51], [2.376, 4.418, 22.575], [4.542, 9.886, 24.719], [4.507, 3.323, 24.71], [0.121, 9.887, 24.711], [0.17, 3.321, 24.71], [6.74, 7.704, 24.648], [6.725, 1.233, 24.634], [2.356, 7.766, 24.697], [2.36, 1.188, 24.596]]}, "structure_relaxed_in_r2scan": {"lattice_angstrom": [[8.74, 0.0, 0.0], [0.0, 13.11, 0.0], [2.366, -6.281, 43.748]], "species": ["Si", "Si", "Si", "Si", "Yb", "Yb", "Si", "Yb", "Si", "Yb", "Si", "Si", "Si", "Si", "Si", "Si", "Si", "Si", "Si", "Si", "Yb", "Yb", "Yb", "Yb", "Yb", "Yb", "Sb", "Sb", "Sb", "Sb", "Sb", "Sb", "Al", "Al", "Al", "Al", "Al", "Al", "Sb", "Sb", "Sb", "Sb", "Sb", "Sb", "Al", "Al", "Al", "Al", "Al", "Al", "Sb", "Sb", "Sb", "Sb", "Sb", "Sb", "Al", "Al", "Al", "Al", "Al", "Al", "Sb", "Sb", "Sb", "Sb", "Sb", "Sb", "Al", "Al", "Al", "Al", "Al", "Al", "Sb", "Sb", "Sb", "Sb", "Sb", "Sb", "Al", "Al", "Al", "Al", "Al", "Al", "Sb", "Sb", "Sb", "Sb", "Sb", "Sb", "Al", "Al", "Al", "Al", "Al", "Al", "Sb", "Sb", "Sb", "Sb", "Sb", "Sb", "Al", "Al", "Al", "Al", "Al", "Al", "Sb", "Sb", "Sb", "Sb", "Sb", "Sb", "Al", "Al", "Al", "Al", "Al", "Al", "Sb", "Sb", "Sb", "Sb", "Sb", "Sb", "Al", "Al", "Al", "Al", "Al", "Si", "Yb", "Si", "Yb", "Yb", "Si", "Yb", "Si", "Si", "Si", "Si", "Si", "Yb", "Yb", "Si", "Yb", "Yb", "Si", "Si", "Si", "Si", "Si", "Si", "Yb", "Yb", "Yb", "Yb", "Si", "Si", "Si", "Si", "Si", "Si", "Si", "Si", "Si", "Si", "Si", "Si", "Yb", "Yb", "Yb", "Yb", "Yb", "Yb", "Yb", "Yb", "Si", "Si", "Si", "Si", "Si", "Si", "Si", "Si", "Yb", "Yb", "Yb", "Yb", "Si", "Si", "Si", "Si"], "cartesian_positions_angstrom": [[4.247, 11.701, -19.364], [8.647, 11.733, -19.35], [8.656, 5.12, -19.224], [4.26, 5.158, -19.31], [2.171, 6.342, -17.638], [6.506, 6.348, -17.637], [4.305, 1.863, -17.335], [6.475, 12.883, -17.5], [8.696, 1.85, -17.267], [2.226, 12.876, -17.492], [8.689, 8.442, -17.185], [4.291, 8.42, -17.241], [4.389, 4.251, -17.107], [4.42, 10.684, -17.277], [8.747, 4.212, -17.03], [8.742, 10.872, -17.158], [8.711, 6.426, -15.767], [4.347, 12.052, -15.412], [4.341, 6.654, -15.691], [8.718, -0.05, -15.621], [2.149, 9.174, -15.243], [6.506, 9.17, -15.249], [6.48, 4.427, -14.788], [2.235, 4.436, -14.782], [6.458, 13.195, -13.759], [2.243, 13.196, -13.759], [0.007, 6.787, -13.225], [8.725, 2.398, -13.379], [4.353, 2.394, -13.276], [4.373, 6.612, -13.134], [4.35, 10.632, -13.136], [8.713, 10.83, -13.356], [6.587, 6.592, -11.63], [2.163, 6.588, -11.627], [6.561, 2.378, -11.651], [2.148, 2.376, -11.649], [2.045, 10.813, -11.628], [6.649, 10.816, -11.623], [6.563, 13.155, -10.212], [2.153, 13.153, -10.212], [6.574, 4.448, -10.012], [2.156, 4.444, -10.01], [2.172, 8.718, -10.009], [6.555, 8.718, -10.009], [8.729, 0.014, -8.601], [4.359, 0.035, -8.636], [4.365, 4.379, -8.5], [8.734, 4.403, -8.455], [4.364, 8.75, -8.471], [-0.006, 8.757, -8.46], [4.369, 2.172, -6.986], [4.37, 6.556, -6.944], [4.37, 10.984, -6.996], [0.0, 2.183, -6.979], [-0.001, 6.573, -6.919], [-0.0, 10.966, -6.975], [6.555, 10.925, -5.408], [6.555, 2.185, -5.408], [6.555, 6.555, -5.408], [2.185, 10.925, -5.408], [2.185, 2.185, -5.408], [2.185, 6.555, -5.408], [6.555, 0.0, -3.863], [6.555, 4.37, -3.863], [6.555, 8.74, -3.863], [2.185, 0.0, -3.863], [2.185, 4.37, -3.863], [2.185, 8.74, -3.863], [0.0, 8.74, -2.318], [0.0, 13.11, -2.318], [0.0, 4.37, -2.318], [4.37, 8.74, -2.318], [4.37, 13.11, -2.318], [4.37, 4.37, -2.318], [0.0, 10.925, -0.772], [0.0, 2.185, -0.772], [0.0, 6.555, -0.772], [4.37, 10.925, -0.772], [4.37, 2.185, -0.772], [4.37, 6.555, -0.772], [2.185, 6.555, 0.772], [2.185, 10.925, 0.772], [2.185, 2.185, 0.772], [6.555, 6.555, 0.772], [6.555, 10.925, 0.772], [6.555, 2.185, 0.772], [2.185, 8.74, 2.318], [2.185, 0.0, 2.318], [2.185, 4.37, 2.318], [6.555, 8.74, 2.318], [6.555, 0.0, 2.318], [6.555, 4.37, 2.318], [4.37, 4.37, 3.863], [4.37, 8.74, 3.863], [4.37, 13.11, 3.863], [0.0, 4.37, 3.863], [0.0, 8.74, 3.863], [0.0, 13.11, 3.863], [4.37, 6.555, 5.408], [4.37, 10.925, 5.408], [4.37, 2.185, 5.408], [0.0, 6.555, 5.408], [0.0, 10.925, 5.408], [0.0, 2.185, 5.408], [6.565, 2.148, 6.959], [6.558, 6.549, 6.987], [6.56, 10.963, 6.953], [2.185, 2.156, 6.986], [2.176, 6.525, 6.987], [2.18, 10.946, 6.977], [2.053, 8.747, 8.486], [6.549, 8.792, 8.481], [6.639, 4.308, 8.516], [2.233, 4.317, 8.568], [6.633, 0.002, 8.566], [2.183, 0.0, 8.602], [4.284, 8.738, 9.905], [4.47, 4.314, 10.076], [4.437, 0.09, 10.08], [0.056, 4.363, 10.149], [8.663, 8.793, 10.161], [0.02, 13.052, 10.249], [4.674, 6.609, 11.458], [8.512, 6.553, 11.601], [4.102, 10.919, 11.531], [4.502, 2.176, 11.824], [8.358, 10.914, 11.82], [0.008, 2.193, 11.847], [2.273, 6.501, 12.546], [4.944, 9.13, 13.274], [1.958, 10.72, 13.239], [2.28, 2.275, 13.463], [6.611, 2.613, 13.657], [2.589, 8.51, 14.148], [4.589, 12.923, 14.052], [2.284, 4.595, 14.22], [8.774, 13.032, 14.093], [4.71, 6.429, 14.567], [6.965, 8.835, 14.514], [0.141, 6.62, 14.642], [2.349, 1.068, 15.655], [2.326, 11.776, 15.572], [6.701, 1.19, 15.754], [2.292, 7.722, 16.345], [6.654, 7.604, 16.436], [0.243, 3.264, 16.254], [4.56, 3.249, 16.267], [6.69, 11.904, 15.904], [4.565, 9.807, 16.42], [0.17, 9.837, 16.402], [2.558, 5.416, 16.363], [6.824, 5.293, 16.229], [2.454, 1.966, 17.969], [6.804, 2.072, 18.037], [2.314, 8.863, 18.349], [6.616, 8.788, 18.418], [4.537, 6.537, 18.375], [4.643, 0.016, 18.087], [0.154, 6.562, 18.368], [0.194, 0.021, 18.023], [6.674, 4.339, 18.329], [6.839, 11.076, 18.157], [2.23, 4.264, 18.307], [2.437, 11.168, 18.039], [6.988, 7.702, 20.407], [6.825, 1.186, 20.197], [2.54, 7.717, 20.346], [2.391, 1.179, 20.204], [6.565, 5.439, 20.367], [6.567, 12.019, 20.273], [2.242, 5.432, 20.321], [2.274, 11.984, 20.284], [4.514, 9.91, 20.318], [4.518, 3.253, 20.285], [0.197, 9.909, 20.296], [0.161, 3.271, 20.312], [4.518, 6.562, 22.364], [4.535, 0.025, 22.371], [0.194, 6.557, 22.364], [0.196, 0.043, 22.36], [6.4, 8.808, 22.344], [6.569, 2.129, 22.299], [2.108, 8.785, 22.368], [2.275, 2.112, 22.339], [6.986, 11.029, 22.332], [6.92, 4.378, 22.376], [2.521, 11.035, 22.405], [2.492, 4.391, 22.367], [4.52, 9.87, 24.54], [4.508, 3.295, 24.464], [0.149, 9.875, 24.534], [0.199, 3.299, 24.458], [6.829, 7.717, 24.324], [6.797, 1.191, 24.374], [2.429, 7.743, 24.383], [2.388, 1.163, 24.445]]}}], "notes_on_the_results": {"notes": ["the relaxation of cell 1 stopped before it had settled, so those values aren't a fully relaxed interface's", "in the cell part of the thin contact has sheared or left its crystal's sites, and the interface energy includes what that gained", "the search could add or remove atoms at the chemical potentials given, as if from a reservoir, and the interface energy includes what that gained; had the two crystals been their only source, with pure elements left over, the same cells would give 0.82 J/m², or less if those elements reacted in turn", "the learned potential has this contact's own cell up to 6% from r²SCAN's, so its choice of cells is less sure"]}, "run_times": ["structure search with the learned potential PET-MAD (196 atoms): 1,023 s on 16 vCPUs (AMD EPYC).", "r²SCAN relaxation in our DFT code (196 atoms): 5,340 s on 16 vCPUs (AMD EPYC).", "r²SCAN single point in our DFT code (196 atoms): 938 s on 60 vCPUs (Intel Xeon).", "r²SCAN relaxation of the bulk contact, strained and unstrained, in our DFT code (8 atoms): 276 s on 4 vCPUs (Intel Xeon)."]}